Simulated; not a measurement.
{"material": "amorphous Lu₀.₈Si₀.₂O₁.₆ on 4H-SiC", "family": "amorphous insulators on GaN and silicon carbide", "design": {"channel": "4H-SiC", "host": "Lu", "guest": "Si", "share": 0.2, "nitrogen": 0}, "what": "one cell of amorphous Lu₀.₈Si₀.₂O₁.₆", "formula": "Lu32O64Si8", "method": "Quenched from the melt with the learned potential PET-MAD, which also gave the vibrations, and relaxed with its cell in r²SCAN (our DFT code). The gap with vibrations is from one snapshot, so its difference from the gap at rest is noisy. A gap is at Γ. It passes over one filled level for every 20 anions, and up to as many empty ones that are spread over fewer than ten atoms. The optical permittivity is from r²SCAN in VASP.", "check_against_measurements": {"summary": "Barriers for holes were compared with 18 photoemission values from three groups, mostly of simple oxides on GaN. A change of insulator within one group's values was 0.63 eV off, against 1.03 eV for predicting no change, but among the metal oxides alone it was hardly better than predicting no change. Barriers for electrons failed the same check (1.6 eV off, no better than no change), and oxynitrides, the interface's own dipole and the other properties are unchecked.", "properties": {"barrier for holes": {"bar": "missed, with an error in a change of 0.63 eV, where 0.5 was allowed and predicting no change gives 1.03", "least_change_taken_as_resolved": "0.65 eV"}}, "failed": {"barrier for electrons": "an error in a change of 1.63 eV, against a bar of 0.50 and 1.60 for predicting no change"}}, "known_limit": "Against 12 measured cases on GaN and SiC, ten of this method's conduction edges were within about 0.8 eV, as often high as low. MgO's was about 3 eV too low, and that of an oxide of Al and Ti 1.5 eV too high. So a change in the barrier for electrons between insulators was no better than predicting none.", "caveats": ["By our own rule, a cell is partly crystallised if its cations' strongest Bragg peak is over half a perfect crystal's. Glassy ones have 0.15 to 0.4 of it, and some lie between.", "The hybrid's gaps of these glasses can miss those of real films by about 2 eV either way. Silica's is 9.9 eV against a measured 8.9 (Afanas'ev and Stesmans, 2000), and MgO's barriers on GaN are 2.3 eV for holes and 0.1 for electrons, against a measured 1.2 and 2.8 (Supardan and colleagues, 2019)."], "quench_ps": 14.4, "partly_crystallised": false, "density_g_cm3": 8.054, "optical_permittivity_zz": 3.372, "gap_ev": {"r2scan": 4.289, "hse06": 5.414, "dielectric_dependent_pbe0": 6.592, "dielectric_dependent_pbe0_with_vibrations": 6.55}, "cations": {"Lu": {"anions_around": 6.531, "median_bond_angstrom": 2.252}, "Si": {"anions_around": 4.0, "median_bond_angstrom": 1.632}}, "largest_force_left_ev_angstrom": 0.036, "structure_from_learned_potential": {"lattice_angstrom": [[11.211, 0.0, 0.0], [0.0, 11.211, 0.0], [0.0, 0.0, 11.211]], "sites_fractional": [["Lu", 0.7761, 0.2176, 0.5507], ["O", 0.2768, 0.5742, 0.1632], ["O", 0.1571, 0.2464, 0.8803], ["Lu", 0.7173, 0.5035, 0.7372], ["Si", 0.3064, 0.0781, 0.6383], ["O", 0.6384, 0.1572, 0.7639], ["O", 0.3309, 0.4625, 0.6017], ["Si", 0.5658, 0.2822, 0.7808], ["O", 0.5911, 0.3596, 0.6571], ["O", 0.6144, 0.9286, 0.0497], ["O", 0.0944, 0.3788, 0.6643], ["Si", 0.7201, 0.3717, 0.3475], ["O", 0.4283, 0.2802, 0.8182], ["O", 0.0197, 0.9058, 0.6241], ["Lu", 0.9048, 0.9726, 0.9775], ["Lu", 0.975, 0.7499, 0.4534], ["Si", 0.347, 0.4542, 0.2264], ["O", 0.3622, 0.4923, 0.3667], ["Lu", 0.2226, 0.3222, 0.4942], ["Lu", 0.2387, 0.1557, 0.2576], ["O", 0.2391, 0.7811, 0.0853], ["Lu", 0.4766, 0.8466, 0.9231], ["Lu", 0.1308, 0.325, 0.0534], ["O", 0.1271, 0.4827, 0.9333], ["O", 0.07, 0.1787, 0.1568], ["O", 0.5589, 0.1597, 0.061], ["O", 0.1019, 0.4647, 0.4265], ["Lu", 0.7516, 0.3245, 0.0348], ["O", 0.6897, 0.774, 0.2918], ["O", 0.5878, 0.6123, 0.8318], ["O", 0.9932, 0.4143, 0.1603], ["O", 0.6548, 0.4984, 0.3613], ["Lu", 0.3066, 0.8639, 0.4119], ["Lu", 0.0719, 0.8549, 0.1809], ["O", 0.3626, 0.2293, 0.4002], ["Si", 0.3418, 0.7053, 0.1489], ["O", 0.6272, 0.2825, 0.4197], ["O", 0.8608, 0.5921, 0.8299], ["Lu", 0.5144, 0.1135, 0.4002], ["Lu", 0.8158, 0.6823, 0.1716], ["O", 0.3896, 0.7555, 0.2729], ["Lu", 0.9589, 0.468, 0.5614], ["Lu", 0.9429, 0.521, 0.9812], ["Lu", 0.9898, 0.2616, 0.7757], ["Si", 0.4217, 0.1077, 0.0776], ["O", 0.8806, 0.1212, 0.3993], ["Lu", 0.7814, 0.956, 0.3785], ["O", 0.1069, 0.2081, 0.3976], ["O", 0.4452, 0.0773, 0.5982], ["Lu", 0.5998, 0.9988, 0.6711], ["Lu", 0.203, 0.069, 0.9289], ["Lu", 0.5409, 0.8683, 0.2332], ["Lu", 0.2659, 0.3772, 0.7784], ["O", 0.3543, 0.535, 0.8605], ["O", 0.4186, 0.0565, 0.2141], ["O", 0.7643, 0.522, 0.0657], ["O", 0.5391, 0.8421, 0.7483], ["O", 0.7834, 0.1109, 0.045], ["O", 0.1856, 0.9764, 0.3092], ["O", 0.9131, 0.33, 0.9391], ["O", 0.804, 0.8191, 0.5158], ["O", 0.4594, 0.4317, 0.1428], ["O", 0.9017, 0.626, 0.3349], ["O", 0.8489, 0.9139, 0.7855], ["O", 0.8177, 0.5953, 0.5956], ["O", 0.39, 0.0044, 0.9809], ["O", 0.25, 0.2085, 0.6432], ["Lu", 0.0532, 0.0371, 0.4532], ["O", 0.3125, 0.7477, 0.5758], ["O", 0.2336, 0.3647, 0.2187], ["Si", 0.9476, 0.9954, 0.7156], ["Si", 0.661, 0.0581, 0.0997], ["O", 0.8468, 0.353, 0.6758], ["O", 0.0829, 0.9657, 0.032], ["O", 0.2781, 0.007, 0.7627], ["O", 0.0223, 0.0572, 0.8238], ["O", 0.151, 0.7177, 0.3609], ["O", 0.6752, 0.0556, 0.5103], ["O", 0.5602, 0.6003, 0.5686], ["O", 0.0782, 0.7518, 0.8239], ["O", 0.0588, 0.6491, 0.5959], ["O", 0.9662, 0.9026, 0.3467], ["Lu", 0.5023, 0.4346, 0.4961], ["Lu", 0.4491, 0.6645, 0.7129], ["O", 0.3244, 0.7687, 0.8318], ["O", 0.8768, 0.8542, 0.115], ["O", 0.6582, 0.0382, 0.2453], ["O", 0.2313, 0.99, 0.5458], ["Lu", 0.2015, 0.6581, 0.9316], ["O", 0.486, 0.9244, 0.4043], ["Lu", 0.9167, 0.7276, 0.7214], ["Lu", 0.7017, 0.6634, 0.4583], ["Lu", 0.2254, 0.5961, 0.5008], ["Lu", 0.1999, 0.8398, 0.7027], ["O", 0.3037, 0.1905, 0.0668], ["O", 0.8447, 0.3658, 0.4285], ["O", 0.6332, 0.3687, 0.8854], ["O", 0.4597, 0.6994, 0.0609], ["Lu", 0.5077, 0.5126, 0.9698], ["O", 0.0115, 0.6605, 0.1078], ["O", 0.7611, 0.3099, 0.2247], ["Lu", 0.9548, 0.2602, 0.2815], ["Lu", 0.0774, 0.5525, 0.2538], ["O", 0.914, 0.1132, 0.6399]]}, "structure_after_r2scan": {"lattice_angstrom": [[11.178, 0.089, 0.228], [0.089, 11.288, -0.214], [0.228, -0.214, 11.198]], "sites_fractional": [["Lu", 0.7752, 0.2194, 0.5478], ["O", 0.2793, 0.5678, 0.169], ["O", 0.1556, 0.2448, 0.879], ["Lu", 0.7132, 0.5078, 0.7358], ["Si", 0.305, 0.0849, 0.6387], ["O", 0.621, 0.1583, 0.769], ["O", 0.327, 0.4683, 0.5986], ["Si", 0.5642, 0.2908, 0.783], ["O", 0.5918, 0.3568, 0.6558], ["O", 0.6196, 0.9217, 0.0467], ["O", 0.0899, 0.3772, 0.6647], ["Si", 0.7243, 0.3699, 0.3474], ["O", 0.4294, 0.3208, 0.8352], ["O", 0.017, 0.9003, 0.621], ["Lu", 0.9113, 0.9586, 0.9774], ["Lu", 0.9719, 0.7542, 0.4642], ["Si", 0.3564, 0.4514, 0.226], ["O", 0.3733, 0.4923, 0.3652], ["Lu", 0.2217, 0.3231, 0.4934], ["Lu", 0.2464, 0.1528, 0.2561], ["O", 0.2379, 0.7737, 0.096], ["Lu", 0.485, 0.8338, 0.9207], ["Lu", 0.1503, 0.3279, 0.0564], ["O", 0.1335, 0.4805, 0.9324], ["O", 0.0855, 0.1779, 0.1472], ["O", 0.5662, 0.1529, 0.0583], ["O", 0.1055, 0.4679, 0.4257], ["Lu", 0.7422, 0.3288, 0.0365], ["O", 0.6865, 0.7739, 0.2946], ["O", 0.5751, 0.6157, 0.8334], ["O", 0.0047, 0.4115, 0.162], ["O", 0.6576, 0.4967, 0.3608], ["Lu", 0.3007, 0.8662, 0.413], ["Lu", 0.0728, 0.8553, 0.185], ["O", 0.3646, 0.2268, 0.3988], ["Si", 0.3423, 0.6979, 0.152], ["O", 0.6296, 0.2827, 0.4187], ["O", 0.8591, 0.5872, 0.8343], ["Lu", 0.5165, 0.112, 0.4003], ["Lu", 0.8184, 0.6815, 0.1752], ["O", 0.3902, 0.7514, 0.2745], ["Lu", 0.9596, 0.4675, 0.5629], ["Lu", 0.9445, 0.5113, 0.9797], ["Lu", 0.9872, 0.2569, 0.7759], ["Si", 0.429, 0.1, 0.0695], ["O", 0.8805, 0.1222, 0.3951], ["Lu", 0.781, 0.9532, 0.3732], ["O", 0.1053, 0.2107, 0.3962], ["O", 0.4449, 0.0769, 0.5965], ["Lu", 0.5968, 0.9977, 0.6694], ["Lu", 0.2027, 0.0711, 0.9363], ["Lu", 0.5396, 0.8636, 0.229], ["Lu", 0.2534, 0.3871, 0.777], ["O", 0.3388, 0.5519, 0.8468], ["O", 0.4198, 0.0492, 0.2045], ["O", 0.7734, 0.5183, 0.0764], ["O", 0.5364, 0.8393, 0.7401], ["O", 0.7907, 0.1005, 0.0441], ["O", 0.1847, 0.9773, 0.3091], ["O", 0.9041, 0.3278, 0.9372], ["O", 0.7926, 0.8251, 0.5137], ["O", 0.4675, 0.4301, 0.1329], ["O", 0.8997, 0.6309, 0.3384], ["O", 0.8426, 0.9132, 0.7861], ["O", 0.8181, 0.6015, 0.598], ["O", 0.3976, 0.9986, 0.9704], ["O", 0.259, 0.2196, 0.6451], ["Lu", 0.0498, 0.0419, 0.4539], ["O", 0.3076, 0.7543, 0.5773], ["O", 0.2484, 0.3579, 0.2225], ["Si", 0.9421, 0.9924, 0.7152], ["Si", 0.6662, 0.0512, 0.098], ["O", 0.8458, 0.3525, 0.6751], ["O", 0.0872, 0.9573, 0.032], ["O", 0.2771, 0.0179, 0.7629], ["O", 0.0202, 0.051, 0.8219], ["O", 0.1503, 0.7195, 0.3651], ["O", 0.6741, 0.0585, 0.5091], ["O", 0.5641, 0.5947, 0.5735], ["O", 0.069, 0.762, 0.8311], ["O", 0.0562, 0.6471, 0.6004], ["O", 0.9677, 0.901, 0.3544], ["Lu", 0.5034, 0.4337, 0.4962], ["Lu", 0.4388, 0.6655, 0.7097], ["O", 0.3168, 0.7808, 0.8375], ["O", 0.8783, 0.8552, 0.1253], ["O", 0.6576, 0.0355, 0.2439], ["O", 0.2254, 0.0011, 0.5483], ["Lu", 0.1907, 0.6676, 0.9347], ["O", 0.4781, 0.9278, 0.3988], ["Lu", 0.9154, 0.7239, 0.732], ["Lu", 0.703, 0.6639, 0.4595], ["Lu", 0.2257, 0.6002, 0.4993], ["Lu", 0.1973, 0.8507, 0.7106], ["O", 0.3141, 0.1884, 0.0615], ["O", 0.8468, 0.3665, 0.4267], ["O", 0.6392, 0.3757, 0.8814], ["O", 0.4576, 0.6918, 0.0575], ["Lu", 0.4848, 0.5011, 0.9516], ["O", 0.0157, 0.6572, 0.1053], ["O", 0.7678, 0.3054, 0.2225], ["Lu", 0.9593, 0.2558, 0.2732], ["Lu", 0.075, 0.5559, 0.2566], ["O", 0.9104, 0.1089, 0.6406]]}, "run_times": ["r²SCAN and HSE06 on the channel's crystal in our DFT code (8 atoms): 8 s on 16 vCPUs (Intel Xeon).", "melt, quench and vibrations of the glass with PET-MAD, 6 runs (104 atoms): 1,004 to 2,505 s each on 4 vCPUs (AMD EPYC, Intel Xeon).", "r²SCAN relaxation of the glass in our DFT code, 6 runs (104 atoms): 158 to 762 s each on 16 vCPUs (AMD EPYC, Intel Xeon).", "levels of the glass in our DFT code, once with HSE06 and twice with dielectric-dependent PBE0, 6 runs (104 atoms): 435 to 1,070 s each on 16 vCPUs (AMD EPYC, Intel Xeon).", "melt and quench of the insulator on the channel with PET-MAD, 10 runs (271 atoms): 732 to 2,249 s each on 16 vCPUs (AMD EPYC, Intel Xeon).", "r²SCAN relaxation of the stack in our DFT code, 10 runs (367 atoms): 193 to 466 s each on 16 vCPUs (AMD EPYC, Intel Xeon)."]}